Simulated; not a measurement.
{"formula": "MgSe", "space_group": "P6_3mc", "property": "point defect", "of": {"defect": "F on Se's site"}, "method": {"name": "HSE06 supercell at one k-point, with the atoms held where r²SCAN+rVV10 left them after a search in PBEsol, and corrected for its size", "program": "VASP 6.6.1, with our DFT code for the band gap and the permittivities, and pydefect 0.10.1 for the correction", "known_error": "Twenty donors' levels were 0.13 eV from measured ones on average, but the eight deeper than 0.1 eV were 0.3 off and the worst 1.2."}, "notes": ["Charges from +1 to −1 were calculated, in a supercell of 48 atoms whose images lie 10.8 Å apart. There, at one mean-value k-point, away from Γ, VASP relaxed nine defect structures with PBEsol, and then, with r²SCAN+rVV10, the best at each charge that the defect held. A relaxation stops, often at its first step in the second functional, once it is predicted to gain under 4 meV more in the first or 8 meV in the second, and that gain is counted. One that runs out of steps may have up to 50 meV left. The size correction (after Kumagai and Oba) uses a static permittivity of 6.5 to 7.0 by axis.", "Only the nearest neighbours are listed, so longer bonds may be left out.", "The remaining notes are on the crystal's structure and ground state.", "A real form can lie above another if it is made at high pressure or temperature. DFT can also misrank two forms, as r²SCAN puts rutile above anatase, and hcp Co above bcc.", "The gap in r²SCAN+rVV10 is typically 20 to 30% too narrow, by our tests."], "caution": "Some of these results are doubtful; see the notes after them.", "structure": {"cell": {"a": 4.208, "c": 6.791}, "sites": [["Mg", "2b", "1/3", "2/3", 0], ["Se", "2b", "1/3", "2/3", 0.3787]], "relaxed_in": "r²SCAN+rVV10", "starting_structure": "a calculated one from the Materials Project"}, "values": {"host_band_gap_eV": 3.69, "stable_charges": [1, 0, -1], "transition_levels": [{"charges": "+1/0", "above_valence_band_eV": 2.98, "below_conduction_band_eV": 0.7}, {"charges": "0/-1", "above_valence_band_eV": 3.22, "below_conduction_band_eV": 0.47}]}, "ground_state": {"method": "r²SCAN+rVV10", "program": "our DFT code", "energy_above_hull_meV_per_atom": 19, "magnetic_order": "none"}, "notes_on_the_results": {"notes": ["VASP then ran HSE06 on three of the defect's structures and on the perfect cell, with the atoms held. Those are the states that were stable in r²SCAN or might become so, and the hybrid hasn't tested any other charge. The valence-band top is the perfect cell's highest level, moved by r²SCAN's step from its k-point to the true top, and the gap of 3.7 eV is HSE06's by our DFT code.", "As the Fermi level rises through the gap, the defect's charge goes from +1 to 0, then −1. (+1/0) lies 2.98 eV above the valence-band top and 0.70 eV below the conduction-band bottom. (0/−1) lies 3.22 eV above the valence-band top and 0.47 eV below the conduction-band bottom.", "Counting from the valence-band top, the study from r²SCAN+rVV10's energies, in the same gap, has (+1/0) at 2.86 eV; (0/−1) at 3.23 eV.", "At a charge of +1, it has 3 Mg at 2.15 Å, where Se had 4 Mg at 2.57 Å, and lies 0.7 Å off the site, and one Mg atom has moved 0.8 Å away from the defect's site. At a charge of 0, with one unpaired electron and 34% of the atoms' spin on one Mg and one F, it has 3 Mg at 2.07 to 2.10 Å, where Se had 4 Mg at 2.57 Å, and lies 0.9 Å off the site. At a charge of −1, it has 3 Mg at 2.04 to 2.07 Å, where Se had 4 Mg at 2.57 Å, and lies 1.4 Å off the site.", "HSE06 often makes so wide a gap too narrow, by a few tenths of an eV or, in the widest, by over 2 eV, so levels may lie further from one edge or both than is given, and one just inside the true gap may be missed.", "The remaining notes are on the crystal's structure and ground state.", "The crystal lies 19 meV per atom above another structure of this formula, a measured one (COD 9008673) in space group Fm-3m."]}, "run_times": {"this_property": ["Our DFT code, r²SCAN single point, 2 runs (4 atoms): 3 s (144 k-points) and 4 s (486 k-points) on 4 vCPUs (AMD EPYC).", "Our DFT code, r²SCAN single point with band energies, 3 runs (4 atoms): from 2 s (144 k-points, bands at 3 k-points) to 5 s (144 k-points, bands at 64 k-points) on 4 vCPUs (AMD EPYC), summing to 10 s.", "Our DFT code, HSE06 single point with band energies (4 atoms, 75 k-points, bands at 1 k-point): 11 s on 16 vCPUs (Intel Xeon).", "Our DFT code, r²SCAN DFPT Γ-point phonons, permittivity and Born charges with their ground state (4 atoms, 144 k-points, 144-point k-mesh for the field's response in a reduced basis): 48 s on 4 vCPUs (AMD EPYC).", "pydefect, finite-size charge corrections, 10 runs: 2 to 3 s each on 4 vCPUs, summing to 22 s.", "Its runs, timed or not, include those on the perfect crystal, and the semilocal search for the defect's structures."]}}